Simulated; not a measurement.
{"formula": "Ge3Sb2O9", "space_group": "P6_3/m", "property": "point defect", "of": {"defect": "interstitial O"}, "method": {"name": "r²SCAN+rVV10 supercell at one k-point, searched from several starting structures in PBEsol, corrected for its size, and set against HSE06's band edges", "program": "VASP 6.6.1, with our DFT code for the band edges and the permittivity, and pydefect 0.10.1 for the correction", "known_error": "This sort of defect wasn't checked systematically, but donors' levels deeper than 0.1 eV were 0.4 eV from measured ones on average, and anion vacancies' 0.6 eV, and localised holes were up to 0.8 eV too deep; formation energies were 0.5 eV off for Schottky and Frenkel pairs, nearly all in halides, and a like calculation of neutral oxygen vacancies was 0.8 eV off."}, "notes": ["Charges from 0 to −2 were calculated, in a supercell of 84 atoms whose images lie 9.5 Å apart. There, at one mean-value k-point, away from Γ, VASP relaxed seven defect structures with PBEsol, and then, with r²SCAN+rVV10, the best at each charge that the defect held. A relaxation stops, often at its first step in the second functional, once it is predicted to gain under 4 meV more in the first or 8 meV in the second, and that gain is counted. One that runs out of steps may have up to 50 meV left. The size correction (after Kumagai and Oba) uses a static permittivity of 6.8 to 9.0 by axis.", "Only its likeliest places were calculated, so a lower one may have been missed. Only the nearest neighbours are listed, so longer bonds may be left out. HSE06 often makes so wide a gap too narrow, by a few tenths of an eV or, in the widest, by over 2 eV, so levels may lie further from one edge or both than is given, and one just inside the true gap may be missed. The edges' error also passes into the formation energies of charged states, and of those with a shallow or localised carrier.", "The remaining notes are on the crystal's structure and ground state.", "The gap in r²SCAN+rVV10 is typically 20 to 30% too narrow, by our tests."], "caution": "Some of these results are doubtful; see the notes after them.", "values": {"host_band_gap_eV": 4.47, "stable_charges": [0, -1, -2], "further_charges_may_be_stable": true, "transition_levels": [{"charges": "0/-1", "above_valence_band_eV": null, "below_conduction_band_eV": null}, {"charges": "-1/-2", "above_valence_band_eV": 1.82, "below_conduction_band_eV": 2.65, "kind": "hole localised at the defect"}], "formation_energy_with_fermi_level_at_valence_band_top_eV": {"0": 3.81, "-1": 4.36, "-2": 6.18}, "formation_energy_with_fermi_level_in_mid_gap_eV": 1.71, "growth_for_these_energies": {"favours_the_defect": "most", "chemical_potentials_from_elements_at_0_K_eV": {"O": -2.18}, "in_equilibrium_with": ["the phases into which the crystal would decompose, in its place", "solid Sb₂O₃ from the Materials Project", "solid SbO₂ from the Materials Project"]}, "opposite_growth": {"chemical_potentials_from_elements_at_0_K_eV": {"O": -2.42}, "in_equilibrium_with": ["the phases into which the crystal would decompose, in its place", "elemental Sb", "solid Sb₂O₃ from the Materials Project"], "adds_to_formation_energy_eV": 0.24}, "unpaired_electrons": {"0": 0, "-1": 1, "-2": 0}, "capture_of_a_carrier": {"charge_before": -1, "captures": "electron", "zero_phonon_line_eV": 2.65, "relaxation_energy_eV": 1.7, "mean_phonon_energy_meV": 58, "huang_rhys_factor": null, "classical_barrier_to_nonradiative_capture_eV": 0.13, "emission_peak_if_radiative_eV": 0.95, "emission_width_at_300_K_eV": 0.82}}, "structure": {"cell": {"a": 7.061, "c": 9.54}, "sites": [["Ge", "6h", 0.0815, 0.29, 0.25], ["Sb", "4f", "1/3", "2/3", 0.5184], ["O", "6h", 0.2649, 0.1917, 0.25], ["O", "12i", 0.0976, 0.433, 0.0985]], "relaxed_in": "r²SCAN+rVV10", "starting_structure": "a measured one from the Crystallography Open Database"}, "ground_state": {"method": "r²SCAN+rVV10", "program": "our DFT code", "energy_above_hull_meV_per_atom": 54, "magnetic_order": "none"}, "notes_on_the_results": {"notes": ["Aligned by the mean electrostatic potential, HSE06's valence-band top lies 0.50 eV below r²SCAN+rVV10's, and its conduction-band bottom 0.37 eV above r²SCAN+rVV10's, whose gap is 3.60 eV with the supercell's settings. These values leave out spin–orbit coupling, which narrows the ground state's gap by 0.02 eV. Unless it is said below, a deep level stays put while those edges move, so its depth changes by that edge's shift.", "The level (0/−1) isn't settled, since if the localised hole comes out too deep, it comes out too near the valence band. The crossing (0/−2) doesn't depend on that, and lies 1.19 eV above the valence-band top. At the level (−1/−2) the hole is localised on a pair of O that were 2.46 Å apart. Its energy is taken from the orbital that it empties, in the distorted cell with that orbital filled, since r²SCAN would spread it out, and moves with the valence-band top from r²SCAN to HSE06.", "At a charge of −2, it has 3 Ge at 1.97 Å. At a charge of 0, it has 1 O at 1.48 Å, and one O atom has moved 1.1 Å away from it. At a charge of −1 the defect has the localised hole. It is shared by two O, which close from 2.46 to 2.19 Å and hold 55% and 36% of its orbital. A bond breaks between one Ge and one O, which part from 1.97 to 2.77 Å.", "These energies put the crystal 54 meV per atom above its competing phases of other formulas, so it is taken as level with them, which narrows the chemical potentials' range or fixes them. From its element at 0 K, whatever else that would form, it costs 2.18 eV less.", "At a charge of −1 the defect can capture an electron from the conduction-band bottom, which frees 2.65 eV. The atoms then move, by 8.7 amu^½ Å in mass-weighted distance, and give 1.70 eV to phonons, so the emission peaks at 0.95 eV. Of that relaxation, 0.37 eV is the correction for the cell's size, mostly for the ions' polarisation beyond it. The motion and its forces are only those within the cell. By the forces that set off that motion, the phonons' mean energy is 58 meV, and so the Huang–Rhys factor is 29. That makes the band 0.74 eV wide at half its height in the cold, and 0.82 eV at 300 K. The two states' parabolas cross 0.13 eV up, which is the classical barrier to capture without light. Any error in HSE06's gap passes into these energies. Stiff modes rule the phonons' mean energy, and far softer ones the atoms' motion, so that Huang–Rhys factor can't be trusted. The electron is taken from its band's edge, though by this method it first traps itself in this crystal, by 0.39 eV, which would lower the zero-phonon line by as much. In our tests in GaN, this method's emission peaks were 0.15 to 0.9 eV too low.", "At a charge of 0 at least one starting structure didn't settle, or rearranged the whole cell, and is left out. No run was made at a positive charge, since the search stops where PBEsol shows no level of the defect's own for more holes, so such a state isn't ruled out.", "These numbers aren't settled, and are only for information. Counted from the valence-band top, the runs put the level (0/−1) at 0.56 eV.", "O₂ is taken as no richer than at 1000 K and 1 bar, and all else is at 0 K. With the Fermi level less than 1.38 eV below the conduction-band bottom its energy is below zero, so it would form until it had pushed the Fermi level back. No growth is in equilibrium with so unstable a crystal. Its own atoms' chemical potentials are on average 0.05 eV higher than those that are used, and one element's may be many times that, which would shift the formation energies, but not the levels."]}, "run_times": {"this_property": ["Our DFT code, r²SCAN single point (28 atoms, 48 k-points): 13 s on 4 vCPUs (AMD EPYC).", "Our DFT code, r²SCAN single point (28 atoms, 108 k-points): 10 s on 16 vCPUs (AMD EPYC).", "Our DFT code, r²SCAN single point with band energies, 3 runs (28 atoms, 48 k-points): from 8 s (bands at 14 k-points) to 14 s (bands at 39 k-points) on 16 vCPUs (AMD EPYC), summing to 31 s.", "Our DFT code, HSE06 single point with band energies (28 atoms, 18 k-points, bands at 1 k-point): 85 s on 16 vCPUs (Intel Xeon).", "Our DFT code, r²SCAN single point with band energies (28 atoms, 48 k-points, bands at 4 k-points): 11 s on 4 vCPUs (AMD EPYC).", "Our DFT code, r²SCAN DFPT Γ-point phonons, permittivity and Born charges with their ground state (28 atoms, 48 k-points, further k-points of its own for the field's response): 7 s on one H100 GPU.", "pydefect, finite-size charge corrections, 11 runs: 2 to 12 s each on 4 vCPUs, summing to 45 s.", "Its runs, timed or not, include those on the perfect crystal, and any on an element, but not those behind its hull of competing phases."]}}